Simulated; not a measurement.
{"formula": "CuZnSn", "space_group": "F-43m", "property": "optical response and colour of a metal", "method": {"name": "r²SCAN", "program": "dft", "known_error": "In our tests on 21 metals, its reflectance near 633 nm missed the measured one by 4 percentage points in the median, but by 19 to 28 in copper, TiN and AuAl₂, and in an earlier test by 38 in VN."}, "notes": ["The spectrum is that of independent particles, without local fields or spin–orbit coupling. The free electrons' damping isn't calculated, but taken as 0.1 eV. The transitions between bands are smeared by 0.1 eV, and their lifetimes, which would smooth peaks and dips, are left out.", "A reflectance is a flat surface's at normal incidence, and the colour is that of its mirror reflection in daylight. They and ε are means over polarisations. The film is free-standing and has that mean ε, and the sunlight is AM1.5G. The sphere is far smaller than the wavelength, and a value for a range is a mean over photon energy. The dip is the lowest clear local minimum from 390 to 750 nm, and its place is only rough.", "r²SCAN puts the filled d bands of Cu too high, so any transitions from them begin too low, in a true metal by some tenths of an eV.", "The lowest plasmon is taken as the first energy at which ε₁ rises through zero with an ε₂ under 2, or under 5 if that zero is sharp. The strongest peak of energy loss can lie far higher. Over 8 eV ε₁ often grazes zero, so the plasmon can be many eV wide, and another zero could have counted. Its energy hasn't been tested against measurement.", "The remaining notes are on the crystal's structure and ground state.", "r²SCAN puts grey tin, the reference for Sn, about 0.1 eV per atom too far below white tin, the metal (against the real difference in Mehl et al., arXiv:2010.07168). So a metal's formation energy can be about 0.1 eV too high for each Sn atom, as our fit to measured intermetallics also finds, with a wide scatter. That changes its energy above the hull only where elemental Sn is a competing phase."], "structure": {"cell": {"a": 6}, "sites": [["Cu", "4a", 0, 0, 0], ["Zn", "4c", 0.25, 0.25, 0.25], ["Sn", "4d", 0.75, 0.75, 0.75]], "relaxed_in": "r²SCAN", "starting_structure": "a calculated one from the Open Quantum Materials Database"}, "values": {"unscreened_plasma_energy_of_free_electrons_eV": 8.29, "lowest_plasmon_eV": 13.71, "interband_onset_eV": null, "reflectance_percent": {"450 nm": 78, "550 nm": 59, "633 nm": 46, "650 nm": 49}, "permittivity_at_633_nm": {"ε1": 0.6, "ε2": 13}, "dip_in_reflectance": {"wavelength_nm": 610, "reflectance_percent": 44}, "interband_ε2": {"0.5 eV": 34, "0.75 eV": 29, "1 eV": 12, "1.25 eV": 12, "1.5 eV": 10, "2 eV": 13, "3 eV": 12, "5 eV": 4.9}, "colour_CIELAB": {"L*": 80, "a*": -6, "b*": -17, "C*": 18}, "sunlight_absorbed_by_an_opaque_piece_percent": 26, "daylight_through_a_10_nm_film_percent": 17, "absorption_of_a_small_sphere_in_water_um2_per_um3": {"400 to 700 nm": 9.5, "700 to 1350 nm": 4.4}, "mean_interband_ε2_from_800_to_2500_nm": 18}, "ground_state": {"method": "r²SCAN", "program": "dft", "energy_above_hull_meV_per_atom": 69, "magnetic_order": "none"}, "notes_on_the_results": {"notes": ["The mean ε₁ first rises through zero at 1.94 eV, but with an ε₂ of 13 that is too damped to count as a plasmon. The lowest zero that is sharp, or has little loss, is the plasmon at 13.71 eV.", "Up to 8 eV, the mean ε₂ of the transitions between bands has a local peak of 41 at 2.4 eV. It is already over 1 at 0.3 eV, the lowest energy that is looked at, so no onset is given. A clear window, in which it stays under 1 just above the plasmon, is looked for only where the plasmon lies under 5 eV.", "Between 0.5 and 5 eV, a small sphere of it in water absorbs with its most prominent peak at 1.86 eV, where its cross-section for each volume is 17 μm² per μm³ and ε is −3.5 + 12i. By 5 eV that cross-section has risen further, to 107. The sphere's plasmon needs ε₁ near −3.5 and a small ε₂."]}, "run_times": {"this_property": ["r²SCAN single point with independent-particle optics (3 atoms, 10×10×10 k-mesh, 41 bands, k·p interpolation between the k-points): 20 s on 4 vCPUs (AMD EPYC)."]}}